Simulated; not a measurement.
{"formula": "Ti2PtZn", "space_group": "I4/mmm", "property": "magnetic ground state among collinear orders", "method": {"name": "r²SCAN", "program": "our DFT code", "known_error": "On metals with no moment on V to Ni or in an f shell in our tests, it told rightly whether a magnet has a net moment or is an antiferromagnet in 4 of 7, gave moments to 7 of 18 that have no magnetic order, and made weak magnets' moments several times too large. Its competing phases and elements may have used any of our builds. Put on one zero, their energies agreed within 0.13 meV per atom in nine of ten, but about one magnetic run in fifty ended in another state."}, "notes": ["The moments are spins alone, and a site's is that within a sphere whose radius is about 0.4 of its atom's shortest bond.", "The values with spin–orbit coupling rest on a further run, with no atom moved and the spins started along c. All the others leave it out.", "r²SCAN can give a metal moments that are too large, or that the real one lacks, and can choose the wrong order."], "caution": "Some of these results are doubtful; see the notes after them.", "structure": {"cell": {"a": 3.949, "c": 7.887}, "sites": [["Ti", "4d", 0, 0.5, 0.25], ["Pt", "2a", 0, 0, 0], ["Zn", "2b", 0, 0, 0.5]], "relaxed_in": "r²SCAN", "starting_structure": "a calculated one from the Open Quantum Materials Database"}, "values": {"magnetic_order": "antiferromagnetic", "kind_of_order_is_decided_in_this_method": true, "net_moment_μB_per_formula_unit": 0.0, "site_moments_μB": {"Ti": [0.67, -0.67]}, "with_spin_orbit": {"sizes_of_spin_moments_μB": {"Ti": 0.66}}, "without_it_on_the_same_k_points": {"sizes_of_spin_moments_μB": {"Ti": 0.67}}, "list_of_orders": [{"order": "the ground state's order (spins opposed in none of the Ti–Ti pairs at 2.79 Å and 1/3 at 3.95 Å)", "energy_meV_per_magnetic_atom": -14.2}, {"order": "parallel spins", "energy_meV_per_magnetic_atom": 0}, {"order": "spins opposed in half of the Ti–Ti pairs at 2.79 Å and half at 3.95 Å", "energy_meV_per_magnetic_atom": 11.7}, {"order": "spins opposed in half of the Ti–Ti pairs at 2.79 Å and 2/3 at 3.95 Å (0.5 μB on Ti)", "energy_meV_per_magnetic_atom": 27}]}, "ground_state": {"method": "r²SCAN", "program": "our DFT code", "energy_above_hull_meV_per_atom": 64}, "repeats": [{"of": "relaxation and ground state", "report": ["VASP relaxed Ti₂PtZn again in r²SCAN, from our DFT code's structure but with its own starting spins, with VASP's own PAW files and energies of the elements. Our DFT code's values are in brackets.", "It has space group I4/mmm, with a = 3.947 Å (3.949 Å), c = 7.903 Å (7.887 Å).", "Formation energy: −0.616 eV per atom (−0.611).", "Volume: 15.39 Å³ per atom (15.37).", "Gap: 0.00 eV (0.00).", "Net moment: 0.00 μB per formula unit (0.00).", "Largest site moment: 0.67 μB (0.67).", "Magnetism: antiferromagnetic, with no net moment. Spins are parallel out to 2.79 Å, and opposed in 1/3 of the Ti–Ti pairs at 3.95 Å and in all at 4.84 Å. The spins form alternating (001) layers, 4.0 Å apart. The moments within atomic spheres, whose radii are about 0.4 of each atom's shortest bond and so grow with it, are Ti ±0.67 μB.", "This is the lowest state found from nine collinear starts. On the structure relaxed from parallel spins, rougher runs with fewer k-points give the states these energies in meV per Ti, by the share of Ti–Ti pairs that are opposed: this order (none at 2.79 Å and 1/3 at 3.95 Å), −11.1; parallel, 0; half at 2.79 Å and half at 3.95 Å (0.5 μB on Ti), +16.4; half at 2.79 Å and 2/3 at 3.95 Å (0.5 μB on Ti), +27. With the full k-points, and relaxed only where that promised a gain, this state lies 13.4 meV per Ti below parallel spins. Relaxing this order promised next to no gain, so its structure is the one to which the parallel start relaxed. The list leaves out further states, from +31 up."], "run_times": {"this_calculation": ["VASP, r²SCAN single point, 11 runs (light settings): from 67 s (4 atoms, 75 k-points, spin-polarised) to 8.1 min (8 atoms, 216 k-points, spin-polarised) on 4 vCPUs, summing to 37 min.", "VASP, r²SCAN single point, 3 runs (8 atoms, spin-polarised): from 4.7 min (256 k-points, light settings) to 10 min (1,000 k-points) on 16 vCPUs (AMD EPYC), summing to 20 min.", "The learned potential PET-OMat, finite-difference Hessian to precondition DFT's relaxation, 3 runs (4 atoms): 8 to 12 s each on 4 vCPUs (Intel Xeon), summing to 30 s.", "VASP, r²SCAN relaxation, 3 runs (4 atoms, spin-polarised): from 1.7 min (400 k-points, 2 steps) to 9.6 min (2,025 k-points, 3 steps) on 16 vCPUs, summing to 20 min.", "VASP, r²SCAN single point with band energies (8 atoms, 1,000 k-points, bands at 121 k-points, spin-polarised): 16 min on 16 vCPUs (AMD EPYC).", "Together these used 17 vCPU-hours."]}}], "notes_on_the_results": {"notes": ["By their coarse meshes of k-points, the list's energies can be several meV off.", "Spins are parallel out to 2.79 Å, and opposed in 1/3 of the Ti–Ti pairs at 3.95 Å and in all at 4.83 Å. The spins form alternating (001) layers, 3.9 Å apart.", "This is the lowest state found from nine collinear starts. The list's distances and energies, per Ti, are from rougher runs with fewer k-points, on the structure relaxed from parallel spins. With the full k-points, and relaxed only where that promised a gain, this state lies 13.7 meV per Ti below parallel spins. Relaxing this order promised next to no gain, so its structure is the one to which the parallel start relaxed. The list leaves out further states, from +29 up."]}}